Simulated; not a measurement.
{"film": "amorphous In–Ga–Zn oxide (In:Ga:Zn = 1:3:6)", "defect": "one H in an oxygen vacancy", "method": "Plane-wave PAW DFT in VASP 6.6.1, with the potentials In_d, Ga_d_GW, Zn, O and H, at 450 eV, in a periodic amorphous cell of about 72 metal atoms, made self-consistent at the one k-point (¼, ¼, ¼). Each run begins with a rough one in PBEsol, which in a charged cell gives a BRMIX warning, as it starts from neutral atoms. Every run is a single point at a structure that r²SCAN relaxed in our DFT code, in a cell that a learned potential had quenched. A defect's structure is a minimum from a search about one site. It needn't be the lowest there, nor its charge the stable one. The cell has one defect for about 100 O, and a uniform background cancels any charge. Its O are matched to the perfect film's by the least movement, which also names any vacant site, and a distance from the defect is from the nearest of that site and its H. r²SCAN and LAK are meta-GGAs, and HSE06 is a screened hybrid. A quadrupole coupling, as NMR sees it, is C_Q = eQV_zz/h, where V_zz is the largest principal value in size of the electric field gradient at the nucleus, with the atoms at rest and no spin. η is that tensor's asymmetry, from 0 to 1, and near 1 the sign of C_Q means little. Q is 2.85783 for ²H, −25.58 for ¹⁷O, 772 for ¹¹⁵In, 107 for ⁷¹Ga and 122 for ⁶⁷Zn, in mb (Pyykkö, Mol. Phys. 116, 1328, 2018), the last good to 8%. The cores are frozen, so their polarisation is left out. The atoms described are any H, any hydroxyl's O, the nearest metal to any H on metal and, where electrons are trapped, the nearby metal or pair of metals whose spheres gain most s electrons in r²SCAN. Beside an H, those must also match the metals that hold the electrons in our DFT code. If that leaves no O or no metal, the most changed one is added, which is that within 4 Å whose 1s level the defect moves most, up or down. In, Ga and Zn count as bonded to O within 2.65, 2.35 and 2.5 Å, and to H within 2.45, 2.2 and 2.25, and H to O within 1.3.", "film's_making": "The film is modelled by 8 cubic, periodic and stoichiometric cells of 154 atoms, with no surface and no hydrogen of their own. A learned potential cooled each from a melt, at 10 K/ps from 1,900 to 700 K, at no pressure. r²SCAN relaxed the cells to zero pressure, though a cube keeps a shear stress of about 1 GPa, and aged them: it put a vacancy (neutral, and +2) or a proton at each O, or a hydride beside each metal atom, relaxed, undid that and relaxed again, and kept any form that was over 0.04 eV lower with no O–O or metal–metal bond. A wider search can still find lower ones. A sputtered or ALD film isn't made so, and its structure may differ.", "known_errors": "Against PySCF's r²SCAN with all electrons in 11 small molecules, the gradients at In, Ga and Zn were on average 10 to 12% too small with the usual potentials, and 2 to 4% with semicore ones, which free the next s and p shells. With either they were about 4% too small at O, and 3% too large at H. In four cells of amorphous InGaZnO₄, semicore potentials raised In's by 10%, Ga's by 9% and Zn's by 4%. No value here is corrected for that. In five defects' cells with the usual potentials, a cutoff of 600 eV or four k-points moved an element's in r²SCAN by under 1% on average. No larger cell was tried, and no second code has repeated a film.", "lab_check": "Against seven measured couplings of Zn, Ga and O in crystalline oxides and hydroxides, r²SCAN's median miss was 20%, which misses our bar of 15%, LAK's 20% and HSE06's 18%. r²SCAN's were 20 to 26% too small at three Ga, 43% at the one Zn, and up to 17% too large at three O. With semicore potentials, which we tried afterwards, its median miss was 18%. We found none at In or H, or in a film.", "series": "Quadrupole couplings: single H atoms in oxygen vacancies in amorphous In–Ga–Zn oxide (In:Ga:Zn = 1:3:6)", "cell": {"name": "cell 8, site 132", "atoms_with_no_defect": "In7 Ga21 Zn42 O84", "side_Å": 12.48, "film's_density_g/cm³": 5.44}, "charge": "+1", "hydrogen_is": "H on metal", "metals_about_the_vacant_site_in_the_perfect_film": "GaZn3", "atoms_within_4_Å_of_the_defect_or_described_below,_by_their_numbers_in_this_cell,_xyz_in_Å": "the vacant site: 0.23 -0.18 0.13; H 153: 0.00 0.00 0.00; Zn 29: 0.44 1.63 -0.09; Zn 39: -1.52 -0.35 0.64; O 139: 2.79 -0.63 0.20; O 97: -1.34 -2.26 -0.05; Zn 36: -0.68 -1.75 -1.83; O 115: -0.67 1.99 -1.72; O 135: 0.06 2.21 1.81; Zn 48: 2.43 -0.91 -1.62; Ga 14: 2.34 -1.32 1.81; O 136: 0.83 -2.25 2.22; O 83: -3.00 0.18 -0.65; O 124: -1.77 -0.29 2.51; O 99: 2.02 0.81 -2.37; O 117: -0.89 -0.34 -3.12; Zn 32: -2.21 0.92 -2.24; O 127: 1.17 -2.19 -2.38; O 75: 2.22 2.66 -0.13; O 107: 2.26 0.05 3.03; Ga 15: 1.16 1.54 3.11; Zn 63: 0.38 1.29 -3.31; In 2: -0.20 -3.67 1.07", "about_this_form": ["The film doesn't go back once this defect is undone, so its changes include a lasting rearrangement."], "nuclei": [{"nucleus": "²H of atom 153", "is": "an H on metal", "neighbours_(and_how_many_O_each_metal_has)": "Zn at 1.69 Å (3 O), Zn at 1.69 Å (3 O); nearest O at 2.63 and 2.71 Å", "C_Q_MHz": {"r²SCAN": 0.053, "LAK": 0.055, "HSE06": 0.055}, "η": {"r²SCAN": 0.59, "LAK": 0.59, "HSE06": 0.6}}, {"nucleus": "¹⁷O of atom 97", "is": "the most changed O within 4 Å", "neighbours_(and_how_many_O_each_metal_has)": "Ga at 1.88 Å (4 O), Zn at 1.97 Å (4 O), Zn at 2.04 Å (3 O), In at 2.13 Å (5 O)", "from_the_defect_Å": 2.62, "in_the_perfect_film": "Ga at 1.87 Å (4 O), Zn at 2.01 Å (4 O), Zn at 2.06 Å (4 O), In at 2.15 Å (5 O)", "moved_from_there_Å": 0.11, "in_the_perfect_film_in_r²SCAN": {"C_Q_MHz": 2.58, "η": 0.59}, "C_Q_MHz": {"r²SCAN": 2.02, "LAK": 1.93, "HSE06": 2.16}, "η": {"r²SCAN": 0.48, "LAK": 0.56, "HSE06": 0.46}}, {"nucleus": "⁶⁷Zn of atom 29", "is": "the nearest metal to an H on metal", "neighbours": "O at 2.01, 2.02 and 2.06 Å; H at 1.69 Å; nearest metal Zn at 2.88 Å", "from_the_defect_Å": 1.69, "in_the_perfect_film": "O at 1.96, 1.97, 2.00 and 2.07 Å; nearest metal Zn at 3.00 Å", "moved_from_there_Å": 0.15, "in_the_perfect_film_in_r²SCAN": {"C_Q_MHz": 16.1, "η": 0.77}, "C_Q_MHz": {"r²SCAN": 23.1, "LAK": 23.5, "HSE06": 23.5}, "η": {"r²SCAN": 0.35, "LAK": 0.34, "HSE06": 0.35}}], "other_atoms_within_4_Å": {"columns": "the atom (and its neighbours), its distance from the defect in Å, C_Q in MHz in the perfect film in r²SCAN, the same here in r²SCAN, LAK and HSE06, and η here in r²SCAN", "rows": ["Zn 39 (3 O and 1 H, was 4 O) 1.69 24.1 -20.5 -20.6 -21.5 0.75", "O 139 (GaZn2, was GaZn3) 2.61 2.57 4.65 4.32 4.84 0.43", "Zn 36 (4 O) 2.62 -17.8 27.9 28.5 28.3 0.75", "O 115 (Zn4) 2.71 -2.39 2.60 2.50 2.61 0.91", "O 135 (InGaZn) 2.85 5.39 5.75 5.50 5.91 0.66", "Zn 48 (4 O) 2.91 -15.4 -12.0 -12.2 -12.4 0.90", "Ga 14 (4 O) 2.93 10.3 -16.0 -16.0 -16.8 0.68", "O 136 (InGaZn) 3.00 3.94 4.37 4.14 4.51 0.66", "O 83 (GaZn2) 3.08 5.34 5.20 4.89 5.35 0.59", "O 124 (Zn3) 3.09 5.22 5.46 5.14 5.65 0.28", "O 99 (GaZn2) 3.22 4.60 4.27 4.03 4.42 0.62", "O 117 (Zn4) 3.26 1.01 -1.50 -1.47 -1.52 0.55", "Zn 32 (4 O) 3.28 14.5 15.6 15.9 16.0 0.51", "O 127 (GaZn3) 3.35 -3.04 -2.30 -2.29 -2.38 0.93", "O 75 (Ga2Zn2) 3.47 1.46 1.17 1.14 1.25 0.88", "O 107 (InGa2) 3.55 5.36 5.39 5.07 5.59 0.34", "Ga 15 (4 O) 3.57 19.8 20.2 20.2 20.9 0.95", "Zn 63 (4 O) 3.57 -19.9 -16.7 -17.0 -17.4 0.88", "In 2 (5 O) 3.64 219 221 218 232 0.75"]}, "run_times": ["r²SCAN ground state, with core levels and field gradients, in VASP, 2 runs (154 atoms): 460 to 494 s each on 16 vCPUs (AMD EPYC, Intel Xeon).", "LAK ground state, with core levels and field gradients, in VASP (154 atoms): 816 s on 16 vCPUs (AMD EPYC).", "HSE06 ground state, with core levels and field gradients, in VASP (154 atoms): 2,774 s on 16 vCPUs (AMD EPYC)."]}